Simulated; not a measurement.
{"formula": "Cu2CdO4", "space_group": "I4_1/amd", "property": "infrared spectrum", "method": {"name": "r²SCAN, from the harmonic vibrations at Γ and the Born charges", "program": "dft", "known_error": "In our tests of r²SCAN on 200 measured infrared and Raman lines of 41 crystals, half of the frequencies were within 1.6% and nine in ten within 7%, soft ones worst, but no intensity was compared with a measurement."}, "notes": ["By symmetry, the optical modes are 2A1g + 3B1g + B2g + 4Eg, seen in Raman spectra alone; 4A2u + 6Eu, seen in infrared spectra alone; and 2A1u + A2g + 2B1u + 4B2u, seen in neither.", "Only a few kinds of bond are examined in naming a mode's motion, so it may also stretch others.", "The lines are at their harmonic, transverse frequencies. Stability away from Γ wasn't calculated. Intensities are areas, averaged over directions and for a mole of the formula as it's written. A relative one has the largest as 100, and is null where symmetry forbids the line. Brackets give the direction of the field that is absorbed. Only the main shares of the kinetic energy are given.", "The remaining notes are on the crystal's structure and ground state.", "The gap of an oxide of Zn, Cd, In or tetravalent Sn in r²SCAN is often half the real one."], "values": {"infrared_active_lines": 10, "strongest_line_cm-1": 600, "its_intensity_km_per_mol": 2230, "total_intensity_km_per_mol": 3095, "highest_polar_longitudinal_frequency_cm-1": 698, "lines": [{"frequency_cm-1": 38, "symmetry": "Eu (⊥ c)", "relative_intensity": 2, "raman_active": false, "kinetic_energy": "Cu 49%, Cd 27%, O 24%"}, {"frequency_cm-1": 83, "symmetry": "Eg", "relative_intensity": null, "raman_active": true, "kinetic_energy": "Cd 91%"}, {"frequency_cm-1": 110, "symmetry": "B1g", "relative_intensity": null, "raman_active": true, "kinetic_energy": "Cd 74%, O 26%"}, {"frequency_cm-1": 135, "symmetry": "B2u", "relative_intensity": null, "raman_active": false, "kinetic_energy": "Cu 88%"}, {"frequency_cm-1": 143, "symmetry": "Eu (⊥ c)", "relative_intensity": 5, "raman_active": false, "kinetic_energy": "Cu 48%, O 26%, Cd 26%"}, {"frequency_cm-1": 167, "symmetry": "A2u (∥ c)", "relative_intensity": 0, "raman_active": false, "kinetic_energy": "Cd 54%, Cu 44%"}, {"frequency_cm-1": 175, "symmetry": "Eu (⊥ c)", "relative_intensity": 0, "raman_active": false, "kinetic_energy": "Cu 90%"}, {"frequency_cm-1": 251, "symmetry": "B1u", "relative_intensity": null, "raman_active": false, "kinetic_energy": "Cu 75%, O 25%"}, {"frequency_cm-1": 265, "symmetry": "Eg", "relative_intensity": null, "raman_active": true, "kinetic_energy": "O 92%"}, {"frequency_cm-1": 266, "symmetry": "A1u", "relative_intensity": null, "raman_active": false, "kinetic_energy": "Cu 78%, O 22%"}, {"frequency_cm-1": 295, "symmetry": "A1g", "relative_intensity": null, "raman_active": true, "kinetic_energy": "O 100%"}, {"frequency_cm-1": 315, "symmetry": "B1g", "relative_intensity": null, "raman_active": true, "kinetic_energy": "O 75%, Cd 25%"}, {"frequency_cm-1": 335, "symmetry": "A2u (∥ c)", "relative_intensity": 8, "raman_active": false, "kinetic_energy": "O 55%, Cu 43%"}, {"frequency_cm-1": 361, "symmetry": "B2u", "relative_intensity": null, "raman_active": false, "kinetic_energy": "Cu 63%, O 37%"}, {"frequency_cm-1": 363, "symmetry": "Eu (⊥ c)", "relative_intensity": 2, "raman_active": false, "kinetic_energy": "O 88%"}, {"frequency_cm-1": 411, "symmetry": "A2u (∥ c)", "relative_intensity": 6, "raman_active": false, "kinetic_energy": "Cu 52%, O 41%"}, {"frequency_cm-1": 449, "symmetry": "B2u", "relative_intensity": null, "raman_active": false, "kinetic_energy": "O 69%, Cu 31%"}, {"frequency_cm-1": 478, "symmetry": "A2g", "relative_intensity": null, "raman_active": false, "kinetic_energy": "O 100%", "motion": "stretches Cu–O"}, {"frequency_cm-1": 478, "symmetry": "B2g", "relative_intensity": null, "raman_active": true, "kinetic_energy": "O 100%", "motion": "stretches Cu–O"}, {"frequency_cm-1": 489, "symmetry": "Eg", "relative_intensity": null, "raman_active": true, "kinetic_energy": "O 99%", "motion": "stretches Cu–O"}, {"frequency_cm-1": 583, "symmetry": "Eg", "relative_intensity": null, "raman_active": true, "kinetic_energy": "O 100%", "motion": "stretches Cu–O"}, {"frequency_cm-1": 591, "symmetry": "B1u", "relative_intensity": null, "raman_active": false, "kinetic_energy": "O 75%, Cu 25%", "motion": "stretches Cu–O"}, {"frequency_cm-1": 600, "symmetry": "Eu (⊥ c)", "relative_intensity": 100, "raman_active": false, "kinetic_energy": "O 67%, Cu 33%", "motion": "stretches Cu–O"}, {"frequency_cm-1": 602, "symmetry": "A1u", "relative_intensity": null, "raman_active": false, "kinetic_energy": "O 78%, Cu 22%", "motion": "stretches Cu–O"}, {"frequency_cm-1": 646, "symmetry": "B1g", "relative_intensity": null, "raman_active": true, "kinetic_energy": "O 99%", "motion": "stretches Cu–O"}, {"frequency_cm-1": 654, "symmetry": "A1g", "relative_intensity": null, "raman_active": true, "kinetic_energy": "O 100%", "motion": "stretches Cu–O"}, {"frequency_cm-1": 655, "symmetry": "A2u (∥ c)", "relative_intensity": 1, "raman_active": false, "kinetic_energy": "O 80%, Cu 19%", "motion": "stretches Cu–O"}, {"frequency_cm-1": 668, "symmetry": "B2u", "relative_intensity": null, "raman_active": false, "kinetic_energy": "O 82%, Cu 18%", "motion": "stretches Cu–O"}, {"frequency_cm-1": 671, "symmetry": "Eu (⊥ c)", "relative_intensity": 15, "raman_active": false, "kinetic_energy": "O 70%, Cu 30%", "motion": "stretches Cu–O"}]}, "structure": {"origin_choice": 2, "cell": {"a": 5.452, "c": 11.532}, "sites": [["Cu", "8c", 0, 0, 0], ["Cd", "4b", 0, 0.25, 0.375], ["O", "16h", 0, 0.0279, 0.7609]], "relaxed_in": "r²SCAN", "starting_structure": "a calculated one from the Alexandria database"}, "ground_state": {"method": "r²SCAN", "program": "dft", "energy_above_hull_meV_per_atom": 76, "magnetic_order": "none"}, "notes_on_the_results": {"notes": ["The Born charges, as means over directions and each element's atoms, are 2.05 for Cu, 2.49 for Cd and −1.65 for O. A line's dipole needn't follow from the mean Born charges, since their principal values run from 0.90 to 4.32 for Cu and from −2.52 to −0.96 for O.", "The remaining notes are on the crystal's structure and ground state.", "The crystal lies 76 meV per atom above another structure of this formula, one from the Materials Project in space group I4_1/a."]}, "run_times": {"this_property": ["r²SCAN DFPT Γ-point phonons, permittivity and Born charges with their ground state (14 atoms, 147 k-points, further k-points of its own for the field's response): 54 s on 16 vCPUs (AMD EPYC).", "r²SCAN DFPT Γ-point phonons with their ground state (14 atoms, 600 k-points): 1.9 min on 16 vCPUs (AMD EPYC).", "Together these used 46 vCPU-minutes."]}}